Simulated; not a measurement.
{"formula": "BaDy2CuO5", "space_group": "Pnma", "property": "lattice thermal conductivity", "of": {"temperature_K": 300}, "method": {"name": "the phonons' Boltzmann equation with three-phonon, four-phonon and isotope scattering but none by spins, and wave-like tunnelling between branches, on forces from r²SCAN", "program": "Our DFT code, phono3py 4.13 and FourPhonon 1.3, with our own scripts for the force constants", "known_error": "In our test of r²SCAN near 300 K on 44 crystals that are bonded in three dimensions, it lay typically 13% above single crystals' measured values and 50% above polycrystals', and one in ten was off by a factor of 2. None of those was a metal or a magnet, or held hydrogen."}, "notes": ["The conductivity is a mean over directions, for the perfect lattice as it is at 0 K, whether or not that survives to this temperature.", "The force constants were fitted to the forces in 20 randomly displaced supercells, with Born charges found by perturbation theory in our DFT code with PBEsol+U, on the crystal as relaxed in that, with a U of 7 eV on Cu.", "The strongest bonds set the cubic forces' share, which says little of a loosely held atom.", "The carriers' medians are weighted by the heat that each mode carries, and that of the free path needn't be the product of the other two. These medians follow whichever modes still carry the heat, so more scattering can raise them.", "Branches are counted from the lowest at each wavevector.", "The phonons' mesh has 147 wavevectors, and a listed mode's share of the heat is that of all its equivalent wavevectors together. The modes nearest Γ also stand for the longer waves that the mesh misses, so their shares, and those of the lowest frequencies, depend on the mesh.", "Tunnelling between branches is in the conductivity, and is left out of the shares of the heat and of the medians.", "The 4f levels of Dy, which scatter phonons and hold heat in a real crystal, are left out.", "An element's sites are numbered in the order in which the structure lists them.", "The heat capacity and the diffusivity too are the vibrations' alone.", "Wavevectors q are in the reciprocal axes of the conventional cell.", "Our tests of these vibrations against measurement had no crystal with a partly filled 4f shell in the core.", "The remaining notes are on the crystal's structure and ground state.", "Dy is calculated as trivalent, with its 4f electrons held in the core, so their moment and levels are left out. Its PAW file is pslibrary's, regenerated with an added f projector that was set by agreement with VASP.", "r²SCAN can choose the wrong magnetic order, or give one to a crystal that really has none."], "caution": "The crystal's structure or ground state is in some doubt; see the notes after the results.", "values": {"conductivity_W_per_m_K": 4.2, "conductivity_by_axis_W_per_m_K": {"a": 4.1, "b": 4.8, "c": 3.8}, "isotopically_pure_conductivity_W_per_m_K": 4.3, "conductivity_in_100_nm_grains_W_per_m_K": 2.8, "conductivity_by_axis_within_one_100_nm_grain_W_per_m_K": {"a": 2.8, "b": 3.3, "c": 2.4}, "frequency_below_which_heat_is_carried_in_100_nm_grains_cm-1": {"50%": 59, "90%": 185}, "percent_of_heat_by_the_lowest_three_branches_in_100_nm_grains": 54, "lattice_thermal_diffusivity_mm2_per_s": 1.7, "isochoric_heat_capacity_MJ_per_m3_K": 2.56, "heat_carriers": {"median_free_path_nm": 57, "median_speed_km_per_s": 2.6, "median_lifetime_ps": 17, "percent_of_heat_capacity_that_carries_half_the_heat": 0.51}, "frequency_below_which_heat_is_carried_cm-1": {"50%": 50, "90%": 142}, "percent_of_heat_by_frequency_cm-1": {"0 to 25": 10, "25 to 50": 42, "50 to 75": 26, "75 to 100": 5, "100 to 125": 5, "125 to 150": 3, "150 to 175": 2, "175 to 200": 1, "200 to 225": 0, "225 to 250": 0, "over 250": 5}, "percent_of_heat_by_branch": {"1": 22, "2": 28, "3": 17, "4": 5, "5": 7, "6": 0, "7 to 108": 22}, "modes_that_carry_the_most_heat": [{"branch": 3, "at": "q = (0, 1/7, 0)", "equivalent_wavevectors": 2, "frequency_cm-1": 50, "speed_km_per_s": 5.6, "lifetime_ps": 27, "percent_of_heat": 5.0}, {"branch": 3, "at": "q = (0, 0, 1/7)", "equivalent_wavevectors": 2, "frequency_cm-1": 33, "speed_km_per_s": 4.8, "lifetime_ps": 43, "percent_of_heat": 4.0}, {"branch": 3, "at": "q = (0, 1/7, 1/7)", "equivalent_wavevectors": 4, "frequency_cm-1": 57, "speed_km_per_s": 5.0, "lifetime_ps": 17, "percent_of_heat": 4.0}, {"branch": 2, "at": "q = (1/3, 0, 0)", "equivalent_wavevectors": 2, "frequency_cm-1": 29, "speed_km_per_s": 3.0, "lifetime_ps": 52, "percent_of_heat": 3.3}, {"branch": 2, "at": "q = (1/3, 1/7, 1/7)", "equivalent_wavevectors": 8, "frequency_cm-1": 45, "speed_km_per_s": 2.8, "lifetime_ps": 23, "percent_of_heat": 3.2}, {"branch": 2, "at": "q = (0, 0, 1/7)", "equivalent_wavevectors": 2, "frequency_cm-1": 22, "speed_km_per_s": 3.2, "lifetime_ps": 68, "percent_of_heat": 3.0}, {"branch": 2, "at": "q = (1/3, 0, 1/7)", "equivalent_wavevectors": 4, "frequency_cm-1": 32, "speed_km_per_s": 2.8, "lifetime_ps": 36, "percent_of_heat": 2.9}, {"branch": 5, "at": "q = (1/3, 0, 1/7)", "equivalent_wavevectors": 4, "frequency_cm-1": 62, "speed_km_per_s": 4.1, "lifetime_ps": 17, "percent_of_heat": 2.9}], "heat_capacity_weighted_anharmonic_linewidth_percent_of_frequency": 2.2, "cubic_forces_at_classical_thermal_displacements_percent_of_harmonic": 15, "four_phonon_percent_of_heat_carrying_phonons_scattering": 6, "tunnelling_percent_of_conductivity": 11}, "structure": {"cell": {"a": 12.147, "b": 5.655, "c": 7.139}, "sites": [["Ba", "4c", 0.0949, 0.25, 0.0691], ["Dy", "4c", 0.2121, 0.25, 0.6148], ["Dy", "4c", 0.4257, 0.25, 0.8969], ["Cu", "4c", 0.3392, 0.25, 0.2837], ["O", "4c", 0.3998, 0.25, 0.5813], ["O", "8d", 0.0676, 0.5071, 0.6645], ["O", "8d", 0.2277, 0.0048, 0.3549]], "relaxed_in": "r²SCAN", "starting_structure": "a measured one from the Crystallography Open Database"}, "ground_state": {"method": "r²SCAN", "program": "our DFT code", "energy_above_hull_meV_per_atom": 0, "magnetic_order_without_4f_moments": "antiferromagnetic"}, "notes_on_the_results": {"notes": ["The forces are those of the antiferromagnetic state that was calculated, at 0 K. Its spins then have less symmetry than the crystal, so the fit averages the force constants over their domains, and misses the harmonic forces by 0.4%. Heat that the spins carry is left out, and so is their scattering of phonons. That scattering would lower the lattice's part, above all where the spins are disordered. In our test at 300 K, MnF₂, MnO and MnTe, and NiO and Fe₂O₃ with a U, came out at 0.7 to 1.4 times their measured conductivities, but Cr₂O₃ at 3.4 times.", "The conductivity would be 6% higher without four-phonon scattering, and unchanged in the relaxation-time approximation.", "Our own correction for the longest sound waves, which phono3py's mesh samples poorly, gives 18% of the conductivity.", "The grains' walls are taken to scatter every phonon. The conductivity in grains includes 0.46 W/(m K) of tunnelling, which was calculated again with the walls' scattering added to the modes' widths. The values by axis within one grain include tunnelling.", "Tunnelling isn't calculated again for the mean values without four-phonon scattering and with one isotope of each element, but is held at 0.46 W/(m K).", "By the fitted force constants, the lowest optical mode at Γ is 63 cm⁻¹, moving the atoms mostly along c, with 59% of its kinetic energy on Ba and 32% on Dy (27% on Dy1); and the lowest mode of the waves that double the cell, at q = (1/2, 0, 0), is 36 cm⁻¹, moving the atoms mostly along b, with 54% of its kinetic energy on Dy (28% on Dy1 and 26% on Dy2), 24% on Ba and 13% on O. Under 40 cm⁻¹ the fit can be off by tens of cm⁻¹, and can hide a weak instability. A mode can be low because its atoms are heavy, so these shares needn't show which atom is held most loosely.", "A separate calculation of its harmonic spectrum, by frozen waves, found no imaginary mode at its own wavevectors.", "The remaining notes are on the crystal's structure and ground state.", "Without a U, the gap in r²SCAN of a compound with moments on an open d shell can be several times too narrow."]}, "run_times": {"this_property": ["Drawing of randomly displaced supercells: 5 s on 4 vCPUs (AMD EPYC).", "Our DFT code, r²SCAN single point, 24 runs (spin-polarised): from 2.6 min (288 atoms, 2 k-points) to 14 min (360 atoms, 4 k-points) on 16 vCPUs (Intel Xeon), summing to 2.6 h.", "Our DFT code, PBEsol+U single point, 3 runs (72 atoms, spin-polarised): from 1.7 min (16 k-points) to 3.0 min (48 k-points) on 16 vCPUs (AMD EPYC), summing to 6.5 min.", "Our DFT code, PBEsol+U search for the lowest filling of the orbitals (72 atoms, 4 k-points, spin-polarised, light settings): 35 s on 4 vCPUs (AMD EPYC).", "Our DFT code, PBEsol+U relaxation (72 atoms, 16 k-points, spin-polarised, 8 steps): 10 min on 16 vCPUs (AMD EPYC).", "Our DFT code, PBEsol+U single point with band energies (72 atoms, 48 k-points, bands at 56 k-points, spin-polarised): 6.7 min on 32 vCPUs (AMD EPYC).", "Our DFT code, PBEsol+U single point with band energies, 2 runs (72 atoms, 48 k-points, spin-polarised): 4.5 min (bands at 24 k-points) and 9.2 min (bands at 31 k-points) on 16 vCPUs (AMD EPYC).", "Our DFT code, PBEsol+U DFPT permittivity and Born charges with their ground state (72 atoms, 16 k-points, 128-point k-mesh for the field's response in a reduced basis, spin-polarised): 52 min on 32 vCPUs (Intel Xeon).", "phono3py and FourPhonon, phonon Boltzmann transport with three-phonon scattering and randomly sampled four-phonon processes, after a fit of force constants to given forces (36 atoms, 147 three-phonon q-points): 9.3 min on 16 vCPUs (AMD EPYC).", "Together these used 84 vCPU-hours."]}}